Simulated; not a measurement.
{"formula": "Co2MnO6", "space_group": "Cmce", "property": "band gap", "method": {"name": "HSE06, without phonons or spin–orbit coupling", "program": "dft", "known_error": "In our tests on 44 magnetic insulators of 3d metals, HSE06 missed the measured gap, mostly an edge of absorption, by 0.7 eV on average, and was usually too wide."}, "notes": ["The least direct gap is taken within one spin.", "HSE06's band edges were sought on its k-mesh, at points where the ground state's bands lie at or near their edges, and where its own levels pointed to a narrower gap. So a place that symmetry doesn't fix is usually taken from those bands, and is only rough.", "Coordinates of k are in the reciprocal axes of the conventional cell.", "The remaining notes are on the crystal's structure and ground state.", "r²SCAN+U+rVV10 can choose the wrong magnetic order, or give one to a crystal that really has none."], "caution": "Some of these results are doubtful; see the notes after them.", "values": {"band_gap_eV": 2.3, "gap_type": "indirect", "valence_top_at": "near k = (0, 0.4, 0)", "conduction_bottom_at": "near k = (0.96, 0.32, 0.04)", "least_direct_gap_eV": 2.46, "least_direct_gap_at": "near k = (0.01, 0.47, 0.03)", "sizes_of_the_largest_moments_within_atomic_spheres_μB": {"Mn": 2.65, "Co": 1.07}}, "structure": {"cell": {"a": 8.486, "b": 4.877, "c": 8.888}, "sites": [["Co", "8d", 0.3334, 0, 0], ["Mn", "4a", 0, 0, 0], ["O", "8f", 0, 0.1626, 0.3943], ["O", "16g", 0.1683, 0.1682, 0.1053]], "relaxed_in": "r²SCAN+U+rVV10 (U = 2.3 eV on Co and 1.7 eV on Mn)", "starting_structure": "a calculated one from the Materials Project"}, "ground_state": {"method": "r²SCAN+U+rVV10", "program": "dft", "energy_above_hull_meV_per_atom": 168, "band_gap_eV": 1.34, "magnetic_order": "ferrimagnetic", "kind_of_order_is_decided_in_this_method": false}, "notes_on_the_results": {"notes": ["Those differ slightly, which adds to the error of any difference between the runs, and can by itself fail a check.", "Both edges belong to the majority spin.", "HSE06's result is from a start with the d or f orbitals filled another way.", "From the usual start a spin shrank or turned over, and the run ended 3 meV per atom higher, with no atom moved.", "The remaining notes are on the crystal's structure and ground state.", "The magnetic order is undecided, since the lowest states are too close to rank with confidence.", "The gap depends on the order: in r²SCAN+U+rVV10 and on the same k-points, another state, with opposed spins and no net moment, has a gap that is 0.06 eV wider."]}, "run_times": {"this_property": ["HSE06 single point with band energies (18 atoms, 75 k-points, bands at 8 k-points, spin-polarised): 10 min on 16 vCPUs (AMD EPYC).", "PBEsol+U single point, 2 runs (18 atoms, 18 k-points, spin-polarised): 10 to 13 s each on 4 vCPUs (AMD EPYC).", "PBEsol+U search for the lowest filling of the orbitals (18 atoms, 18 k-points, spin-polarised, light settings): 2.1 min on 4 vCPUs (AMD EPYC).", "HSE06 single point with band energies (18 atoms, 75 k-points, bands at 8 k-points, spin-polarised): 98 s on 16 vCPUs (AMD EPYC).", "Together these used 3.3 vCPU-hours."]}}